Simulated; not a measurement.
{"formula": "Ca4Al6WO16", "space_group": "I-43m", "property": "relaxed structure and ground state", "method": {"name": "SCAN", "program": "VASP 6.6.1", "in_general": "The crystal is relaxed with density functional theory in VASP, a plane-wave PAW code, using SCAN, a meta-GGA functional, with spin. DFT starts from a learned potential's guess (PET-MAD or PET-OMat) where that lies near the starting structure, and from the starting structure too where the guess goes far. A few collinear magnetic orders are tried wherever a moment survives, and the relaxation keeps the starting symmetry unless such an order lowers it. All this is at 0 K, for perfectly ordered crystals, without zero-point energy, spin–orbit coupling, a Hubbard U or long-range dispersion forces. VASP gives the energies, forces and stresses, and our own optimiser moves the atoms and the cell, with the stress corrected for the finite cutoff."}, "structure": {"cell": {"a": 9.342}, "sites": [["Ca", "8c", 0.2499, 0.2499, 0.2499], ["Al", "12d", 0.25, 0.5, 0], ["W", "2a", 0, 0, 0], ["O", "8c", 0.1094, 0.1094, 0.1094], ["O", "24g", 0.1546, 0.1546, 0.5415]], "relaxed_in": "SCAN", "starting_structure": "a calculated one from the Materials Project", "before_relaxation": {"space_group": "I-43m", "cell": {"a": 9.46}, "sites": [["Ca", "8c", 0.249, 0.249, 0.249], ["Al", "12d", 0.25, 0.5, 0], ["W", "2a", 0, 0, 0], ["O", "8c", 0.1104, 0.1104, 0.1104], ["O", "24g", 0.1534, 0.1534, 0.5437]]}}, "values": {"volume_Å3_per_atom": 15.1, "density_g_per_cm3": 3.1, "formation_energy_eV_per_atom": -3.206, "band_gap_eV": 4.41, "least_direct_gap_eV": 4.41, "magnetic_order": "none"}, "notes_on_the_results": {"notes": ["Relaxed Ca₄Al₆WO₁₆: space group I-43m, 27 atoms in the primitive cell, 15.10 Å³ per atom, 3.10 g/cm³", "Neighbours: Ca has 7 O (1 at 2.27, 3 at 2.32 and 3 at 3.00 Å). Al has 4 O at 1.74 Å [AlO₄ tetrahedron, angles 105 to 118°]. W has 4 O at 1.77 Å [WO₄ tetrahedron]. O1 has 1 W at 1.77 Å and 1 Ca at 2.27 Å. O2 has 2 Al at 1.74 Å (143° apart) and 2 Ca at 2.32 and 3.00 Å. The shortest Ca–Al distance is 3.30 Å and Al–Al 3.30 Å.", "Formation energy: −3.206 eV per atom, from fcc Ca (space group Fm-3m), fcc Al (space group Fm-3m), bcc W (space group Im-3m) and O₂ molecules.", "Magnetism: no moments survive from a start with parallel spins.", "Band gap (SCAN): 4.41 eV, direct, at Γ."]}, "run_times": {"this_calculation": ["The learned potential PET-MAD, first guess at the structure, which DFT may not use (27 atoms): 17 s on 4 vCPUs (AMD EPYC).", "VASP, SCAN single point, 2 runs (27 atoms): 7.0 min (4×4×4 k-mesh) and 11 min (3×3×3 k-mesh, spin-polarised, light settings) on 4 vCPUs (AMD EPYC).", "The learned potential PET-OMat, finite-difference Hessian to precondition DFT's relaxation (27 atoms): 15 s on 4 vCPUs (AMD EPYC).", "VASP, SCAN relaxation (27 atoms, 3×3×3 k-mesh, 7 steps): 12 min on 16 vCPUs (Intel Xeon).", "VASP, SCAN single point with band energies (27 atoms, 3×3×3 k-mesh, bands at 24 k-points): 32 min on 4 vCPUs (AMD EPYC).", "Together these used 6.6 vCPU-hours."]}}